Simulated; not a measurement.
{"material": "amorphous Si₀.₇Ti₀.₃O₂ on monolayer MoS₂", "family": "amorphous insulators on monolayer channels", "design": {"channel": "MoS2", "host": "Si", "guest": "Ti", "share": 0.3, "nitrogen": 0}, "what": "one periodic stack of amorphous Si₀.₇Ti₀.₃O₂ and monolayer MoS₂, with two interfaces", "formula": "Mo12Ti12H8O84S24Si28", "method": "A stack is periodic, with one perfect trigonal prismatic sheet of 12 formula units between the two faces of a film of the insulator. The film was melted and quenched alone by the learned potential PET-MAD, with every mass set to 25 u, and four hydrogens on each face, which extra anions balance (two H₂O in an oxide). Restraints kept it within 21 Å, the anions apart, and each hydrogen on an anion near its face. That potential, with D3's dispersion, laid the sheet on the film and set the stack's height. Then r²SCAN+rVV10 relaxed its atoms for up to about eight steps at Γ, and r²SCAN at one other k-point lined up the sheet and the film's middle by the potentials at their atoms. The insulator's edges are medians over 6 cells of the glass alone, which PET-MAD quenched and r²SCAN relaxed. They are from PBE0 with 1/ε∞ of exact exchange, in one snapshot of PET-MAD's zero-point and 300 K vibrations. The sheet is cut from the 2H crystal, as r²SCAN+rVV10 relaxes that. Its edges are the free sheet's in HSE06, each moved as spin–orbit coupling moves r²SCAN's. The code is our DFT code, but for the crystal, the spin–orbit shifts and the glass's ε∞, which are VASP's.", "check_against_measurements": {"summary": "This method failed its check, against 20 barriers for holes by photoemission on MoS₂ and WS₂ of one or more layers. A change of insulator was 1.31 eV off (root mean square), where 0.5 was allowed and predicting no change gives 1.28. The values were 1.0 eV off, and the worst, one each of TiO₂ and ZnO, 2.5 eV. Three changes of channel on silica were 0.95 eV off, against 0.57. Six conduction edges by internal photoemission were from 0.4 eV too low to 1.4 eV too high. These figures are from before hydrogen was tethered to the anions in the melt. The channel's gap, which the barrier for electrons subtracts, is unchecked, as are the density, the permittivity and the bonds.", "properties": {}}, "caveats": ["The barriers rest on the dipoles of the film's faces, which the potential and the assumed amount of hydrogen set, and the standard errors leave that out. The potential feels no long-range field, and nothing keeps a film unpolarised. So a stack's barriers are for the film's middle, between faces whose own can differ by 2 eV. An insulator that is grown on a sheet may meet it quite differently, and its screening of the sheet's gap isn't included.", "A stack has a gap if r²SCAN gives it over 0.3 eV at its one k-point. The others are averaged in, and the mean is unsound if they are the majority.", "By our own rule, a cell is partly crystallised if its cations' strongest Bragg peak is over half a perfect crystal's. Glassy ones have 0.15 to 0.4 of it, and some lie between.", "The hybrid's gaps of these glasses can miss those of real films by about 2 eV either way. Silica's is 9.9 eV against a measured 8.9 (Afanas'ev and Stesmans, 2000).", "The quick quench leaves defects in some films, such as molecules of water, or silicon with under four anions."], "against_photoemission": "This very pair wasn't compared. In the check's SiO₂ on monolayer MoS₂, the insulator's conduction edge over the channel's valence edge is 1.41 eV above one group's measured value. In the check's SiO₂ on multilayer MoS₂, the insulator's conduction edge over the channel's valence edge is 0.97 eV above one group's measured value. This design may miss by another amount.", "this_stack": {"electron_barrier_ev": 1.851, "hole_barrier_ev": 3.273, "r2scan_gap_at_one_k_point_ev": 2.064}, "mean_of_all_stacks": {"electron_barrier_ev": 1.43, "hole_barrier_ev": 3.693, "percent_with_a_gap": 100.0}, "partly_crystallised": false, "strongest_bragg_peak_of_the_cations": 0.309, "closest_pair_across_without_hydrogen": {"atoms": "S–O", "angstrom": 2.99}, "hydrogens_on_no_anion": 0, "oxygens_with_two_or_more_hydrogens": 0, "silicons_with_under_four_anions": 0, "quench_ps": 13.8, "structure_from_learned_potential": {"lattice_angstrom": [[11.0, 0.0, 0.0], [-5.5, 9.526, 0.0], [0.0, 0.0, 27.319]], "sites_fractional": [["Mo", 0.1668, 0.6601, 0.047], ["S", 0.8354, 0.3265, 0.9898], ["S", 0.8344, 0.3286, 0.1039], ["Mo", 0.3346, 0.9937, 0.0477], ["S", 0.0019, 0.6616, 0.9897], ["S", 0.9996, 0.6582, 0.1037], ["Mo", 0.1668, 0.1606, 0.0476], ["S", 0.835, 0.8286, 0.9904], ["S", 0.833, 0.8265, 0.1044], ["Mo", 0.334, 0.4948, 0.0468], ["S", 0.0006, 0.1605, 0.9908], ["S", 0.0005, 0.161, 0.1048], ["Mo", 0.5008, 0.8281, 0.0468], ["S", 0.1666, 0.4936, 0.9901], ["S", 0.1678, 0.4946, 0.104], ["Mo", 0.5018, 0.3273, 0.0465], ["S", 0.167, 0.9935, 0.9916], ["S", 0.1673, 0.994, 0.1044], ["Mo", 0.6675, 0.6611, 0.0466], ["S", 0.3334, 0.3266, 0.9902], ["S", 0.3356, 0.3287, 0.1038], ["Mo", 0.8341, 0.9942, 0.0476], ["S", 0.5005, 0.6613, 0.9898], ["S", 0.5009, 0.6623, 0.1034], ["Mo", 0.6685, 0.1611, 0.047], ["S", 0.3338, 0.8274, 0.9904], ["S", 0.3339, 0.8267, 0.1041], ["Mo", 0.8357, 0.4936, 0.0459], ["S", 0.5009, 0.1598, 0.9902], ["S", 0.5024, 0.162, 0.104], ["Mo", 0.0001, 0.8258, 0.0477], ["S", 0.668, 0.4944, 0.9893], ["S", 0.6703, 0.4944, 0.1025], ["Mo", 0.0008, 0.3273, 0.0474], ["S", 0.6688, 0.9946, 0.9903], ["S", 0.6669, 0.9944, 0.104], ["O", 0.8785, 0.3048, 0.4644], ["O", 0.3779, 0.7563, 0.4069], ["O", 0.4711, 0.5189, 0.7762], ["O", 0.7279, 0.3363, 0.5345], ["Si", 0.2518, 0.4693, 0.6471], ["O", 0.2278, 0.7615, 0.7245], ["O", 0.6052, 0.0658, 0.7723], ["O", 0.9672, 0.8318, 0.3435], ["Si", 0.2999, 0.825, 0.4381], ["Si", 0.912, 0.473, 0.8199], ["Ti", 0.1915, 0.4376, 0.8203], ["O", 0.7453, 0.0409, 0.4891], ["Si", 0.5858, 0.5176, 0.8148], ["Ti", 0.125, 0.4746, 0.306], ["O", 0.8917, 0.2345, 0.5547], ["O", 0.051, 0.1327, 0.3368], ["O", 0.9854, 0.6233, 0.3872], ["O", 0.0724, 0.7497, 0.5569], ["O", 0.3189, 0.5829, 0.6909], ["O", 0.4349, 0.2137, 0.7737], ["O", 0.7897, 0.4823, 0.3207], ["O", 0.6642, 0.675, 0.7083], ["O", 0.7049, 0.6712, 0.8321], ["O", 0.4807, 0.8059, 0.74], ["O", 0.8313, 0.0211, 0.2671], ["Ti", 0.6947, 0.8584, 0.2967], ["Ti", 0.0448, 0.707, 0.7197], ["O", 0.2622, 0.5925, 0.7831], ["O", 0.9125, 0.6233, 0.4778], ["O", 0.1866, 0.712, 0.4757], ["O", 0.8854, 0.5453, 0.6103], ["Si", 0.8524, 0.0789, 0.5363], ["Ti", 0.6131, 0.2353, 0.7649], ["O", 0.2285, 0.8779, 0.3966], ["O", 0.9087, 0.7894, 0.753], ["O", 0.6496, 0.0192, 0.6824], ["Si", 0.5897, 0.2597, 0.5691], ["O", 0.8653, 0.1258, 0.3996], ["Si", 0.7784, 0.1476, 0.4427], ["O", 0.6925, 0.297, 0.2633], ["Si", 0.8587, 0.8222, 0.3852], ["Si", 0.9703, 0.7162, 0.6045], ["O", 0.1265, 0.3243, 0.2585], ["O", 0.644, 0.1429, 0.4176], ["Si", 0.3211, 0.6852, 0.7342], ["Si", 0.6293, 0.3531, 0.3082], ["Si", 0.6222, 0.9548, 0.7381], ["O", 0.6866, 0.7104, 0.2647], ["Si", 0.5997, 0.2619, 0.4097], ["O", 0.0674, 0.8101, 0.2012], ["O", 0.1919, 0.2837, 0.7938], ["O", 0.8519, 0.2691, 0.6516], ["O", 0.8501, 0.9076, 0.6736], ["O", 0.9835, 0.5303, 0.7], ["Si", 0.6847, 0.17, 0.6604], ["O", 0.1294, 0.2304, 0.4254], ["O", 0.1433, 0.1066, 0.8938], ["O", 0.467, 0.2218, 0.4441], ["Si", 0.8364, 0.4573, 0.2653], ["O", 0.8476, 0.54, 0.8589], ["O", 0.7969, 0.5573, 0.2306], ["O", 0.2672, 0.9506, 0.885], ["Si", 0.1697, 0.9349, 0.2384], ["O", 0.2834, 0.4636, 0.8775], ["O", 0.1733, 0.1003, 0.709], ["O", 0.9938, 0.0852, 0.5165], ["O", 0.0424, 0.7758, 0.658], ["O", 0.5477, 0.2531, 0.353], ["O", 0.025, 0.4293, 0.8373], ["Si", 0.0488, 0.651, 0.5095], ["O", 0.189, 0.664, 0.3253], ["Ti", 0.3697, 0.7088, 0.342], ["O", 0.1649, 0.3084, 0.6677], ["O", 0.7972, 0.9735, 0.5827], ["O", 0.9502, 0.9299, 0.4287], ["O", 0.4033, 0.9617, 0.4702], ["O", 0.6377, 0.2495, 0.7], ["O", 0.6576, 0.4747, 0.7673], ["O", 0.0517, 0.0615, 0.6185], ["Ti", 0.1023, 0.7815, 0.3492], ["O", 0.5141, 0.4083, 0.8596], ["Si", 0.7981, 0.826, 0.7246], ["O", 0.5654, 0.3818, 0.5937], ["O", 0.7737, 0.6664, 0.4081], ["O", 0.5523, 0.534, 0.1957], ["Ti", 0.0814, 0.0738, 0.4634], ["O", 0.1715, 0.013, 0.8069], ["Si", 0.145, 0.978, 0.8646], ["O", 0.7831, 0.3368, 0.7955], ["Si", 0.5673, 0.5201, 0.7286], ["O", 0.4927, 0.4118, 0.6855], ["O", 0.1399, 0.4991, 0.6195], ["O", 0.0122, 0.4977, 0.53], ["Si", 0.8514, 0.578, 0.4223], ["O", 0.1054, 0.0425, 0.2436], ["O", 0.9852, 0.622, 0.7867], ["O", 0.6054, 0.1612, 0.6097], ["Si", 0.8766, 0.3473, 0.521], ["O", 0.7287, 0.4152, 0.4212], ["O", 0.3798, 0.4759, 0.614], ["Si", 0.0263, 0.2168, 0.3812], ["O", 0.3149, 0.5351, 0.3181], ["Ti", 0.0201, 0.1221, 0.2726], ["O", 0.5521, 0.4296, 0.2819], ["O", 0.746, 0.8548, 0.3586], ["O", 0.7453, 0.9196, 0.7546], ["O", 0.5193, 0.8321, 0.3047], ["O", 0.3216, 0.0267, 0.2116], ["O", 0.9906, 0.8364, 0.8667], ["Si", 0.4437, 0.3743, 0.6282], ["O", 0.8767, 0.789, 0.5933], ["Si", 0.6485, 0.5588, 0.2437], ["O", 0.3183, 0.2131, 0.6281], ["Ti", 0.8854, 0.7029, 0.8237], ["O", 0.4556, 0.1563, 0.5368], ["O", 0.9882, 0.4749, 0.2623], ["Si", 0.3881, 0.0969, 0.4841], ["O", 0.2248, 0.0539, 0.4839], ["Si", 0.1709, 0.1653, 0.6561], ["Si", 0.8921, 0.9311, 0.6169], ["Ti", 0.2518, 0.1659, 0.769], ["O", 0.0456, 0.3614, 0.357], ["Ti", 0.9646, 0.4532, 0.6404], ["O", 0.1842, 0.8794, 0.2909], ["H", 0.9765, 0.7374, 0.2124], ["H", 0.2247, 0.354, 0.2535], ["H", 0.4001, 0.0297, 0.2281], ["H", 0.5055, 0.4408, 0.1822], ["H", 0.3511, 0.4328, 0.8819], ["H", 0.1213, 0.1661, 0.8743], ["H", 0.2606, 0.9118, 0.917], ["H", 0.5781, 0.4207, 0.8859]]}, "structure_after_r2scan": {"lattice_angstrom": [[11.0, 0.0, 0.0], [-5.5, 9.526, 0.0], [0.0, 0.0, 27.319]], "sites_fractional": [["Mo", 0.1499, 0.6383, 0.0402], ["S", 0.8177, 0.3048, 0.9821], ["S", 0.8174, 0.3052, 0.0967], ["Mo", 0.3174, 0.972, 0.0405], ["S", 0.9847, 0.6395, 0.9826], ["S", 0.9828, 0.6364, 0.0973], ["Mo", 0.1509, 0.1388, 0.0399], ["S", 0.8178, 0.805, 0.9828], ["S", 0.8158, 0.8042, 0.0975], ["Mo", 0.3173, 0.4723, 0.0397], ["S", 0.9839, 0.1383, 0.9828], ["S", 0.984, 0.1385, 0.097], ["Mo", 0.4841, 0.8054, 0.0396], ["S", 0.1503, 0.4724, 0.9827], ["S", 0.1504, 0.4715, 0.0971], ["Mo", 0.4831, 0.3042, 0.0394], ["S", 0.1492, 0.9697, 0.9842], ["S", 0.1507, 0.9727, 0.0974], ["Mo", 0.6501, 0.6388, 0.0396], ["S", 0.3171, 0.3058, 0.9827], ["S", 0.3176, 0.3056, 0.097], ["Mo", 0.8171, 0.9713, 0.04], ["S", 0.4838, 0.6387, 0.9823], ["S", 0.4836, 0.6393, 0.0966], ["Mo", 0.6507, 0.1386, 0.0396], ["S", 0.3165, 0.8051, 0.983], ["S", 0.3174, 0.805, 0.0973], ["Mo", 0.8182, 0.4715, 0.0392], ["S", 0.4831, 0.1376, 0.9825], ["S", 0.4848, 0.1391, 0.097], ["Mo", 0.9831, 0.804, 0.0407], ["S", 0.6504, 0.4717, 0.9823], ["S", 0.6507, 0.4705, 0.0957], ["Mo", 0.984, 0.3053, 0.0397], ["S", 0.6511, 0.9718, 0.9825], ["S", 0.6504, 0.972, 0.0969], ["O", 0.8821, 0.3123, 0.467], ["O", 0.3856, 0.7625, 0.411], ["O", 0.4726, 0.5216, 0.7792], ["O", 0.7328, 0.3457, 0.5372], ["Si", 0.2561, 0.4791, 0.6496], ["O", 0.2313, 0.7691, 0.7276], ["O", 0.6078, 0.0728, 0.7752], ["O", 0.9744, 0.8412, 0.3473], ["Si", 0.3044, 0.8314, 0.44], ["Si", 0.9178, 0.4805, 0.8228], ["Ti", 0.1964, 0.4413, 0.8216], ["O", 0.7473, 0.0488, 0.4918], ["Si", 0.5875, 0.5205, 0.8179], ["Ti", 0.1357, 0.4799, 0.3097], ["O", 0.8938, 0.2411, 0.5576], ["O", 0.0559, 0.1363, 0.3408], ["O", 0.989, 0.6267, 0.3891], ["O", 0.0759, 0.7566, 0.5592], ["O", 0.3192, 0.5884, 0.6945], ["O", 0.4381, 0.2238, 0.776], ["O", 0.7932, 0.4922, 0.3234], ["O", 0.6638, 0.6804, 0.7112], ["O", 0.7069, 0.6743, 0.8355], ["O", 0.4846, 0.8135, 0.7421], ["O", 0.8354, 0.0307, 0.2718], ["Ti", 0.7005, 0.8657, 0.3005], ["Ti", 0.049, 0.7157, 0.7225], ["O", 0.2682, 0.6017, 0.7868], ["O", 0.9165, 0.6289, 0.48], ["O", 0.19, 0.7201, 0.4778], ["O", 0.8886, 0.5532, 0.613], ["Si", 0.854, 0.0855, 0.539], ["Ti", 0.6162, 0.2427, 0.7685], ["O", 0.2345, 0.8826, 0.3973], ["O", 0.9085, 0.7937, 0.7554], ["O", 0.6535, 0.0289, 0.6851], ["Si", 0.5945, 0.2696, 0.5717], ["O", 0.8705, 0.1327, 0.4027], ["Si", 0.7824, 0.1555, 0.4451], ["O", 0.7046, 0.3058, 0.2666], ["Si", 0.864, 0.8299, 0.3885], ["Si", 0.9742, 0.7241, 0.6069], ["O", 0.1324, 0.3274, 0.2627], ["O", 0.6493, 0.1509, 0.4187], ["Si", 0.3246, 0.6928, 0.7376], ["Si", 0.6346, 0.3613, 0.3091], ["Si", 0.6256, 0.963, 0.7406], ["O", 0.6993, 0.7183, 0.2708], ["Si", 0.6032, 0.269, 0.4112], ["O", 0.0616, 0.8109, 0.1977], ["O", 0.1936, 0.2908, 0.792], ["O", 0.8572, 0.2783, 0.6546], ["O", 0.8517, 0.9121, 0.6759], ["O", 0.9883, 0.5387, 0.703], ["Si", 0.69, 0.1809, 0.6638], ["O", 0.1349, 0.2371, 0.4292], ["O", 0.1739, 0.1189, 0.8902], ["O", 0.4701, 0.2269, 0.4458], ["Si", 0.8466, 0.4665, 0.2693], ["O", 0.857, 0.5498, 0.8622], ["O", 0.8105, 0.5664, 0.2333], ["O", 0.2783, 0.9478, 0.8767], ["Si", 0.1607, 0.9283, 0.2375], ["O", 0.291, 0.4652, 0.8779], ["O", 0.181, 0.1085, 0.7088], ["O", 0.9965, 0.0931, 0.5196], ["O", 0.0469, 0.7832, 0.6602], ["O", 0.5522, 0.2631, 0.3544], ["O", 0.0304, 0.435, 0.839], ["Si", 0.0528, 0.6578, 0.5118], ["O", 0.1999, 0.6685, 0.3299], ["Ti", 0.3791, 0.7133, 0.3462], ["O", 0.168, 0.3167, 0.6687], ["O", 0.7977, 0.9791, 0.5851], ["O", 0.954, 0.9374, 0.4323], ["O", 0.4077, 0.9687, 0.4722], ["O", 0.6444, 0.2607, 0.7037], ["O", 0.6623, 0.4824, 0.7698], ["O", 0.0529, 0.0689, 0.6203], ["Ti", 0.1044, 0.7833, 0.3506], ["O", 0.5205, 0.4083, 0.8618], ["Si", 0.7989, 0.831, 0.7271], ["O", 0.57, 0.3921, 0.5957], ["O", 0.779, 0.673, 0.4106], ["O", 0.5817, 0.5635, 0.195], ["Ti", 0.0859, 0.081, 0.467], ["O", 0.1719, 0.0098, 0.8031], ["Si", 0.1561, 0.9806, 0.8615], ["O", 0.7862, 0.3446, 0.7991], ["Si", 0.5692, 0.5249, 0.7316], ["O", 0.4946, 0.4172, 0.688], ["O", 0.1455, 0.5109, 0.6219], ["O", 0.0171, 0.5047, 0.5326], ["Si", 0.8555, 0.5837, 0.4245], ["O", 0.0991, 0.0367, 0.247], ["O", 0.9871, 0.6284, 0.7889], ["O", 0.6103, 0.1729, 0.6131], ["Si", 0.8804, 0.3548, 0.5237], ["O", 0.7313, 0.4216, 0.4237], ["O", 0.3865, 0.4889, 0.6171], ["Si", 0.0318, 0.222, 0.3847], ["O", 0.3244, 0.5392, 0.323], ["Ti", 0.0239, 0.1256, 0.2764], ["O", 0.56, 0.4371, 0.2806], ["O", 0.7501, 0.8627, 0.3628], ["O", 0.7484, 0.9272, 0.7569], ["O", 0.5238, 0.8366, 0.3072], ["O", 0.3123, 0.0315, 0.2124], ["O", 0.9969, 0.8482, 0.8679], ["Si", 0.4481, 0.3848, 0.6303], ["O", 0.8801, 0.7964, 0.5955], ["Si", 0.6634, 0.5717, 0.245], ["O", 0.3213, 0.2243, 0.6278], ["Ti", 0.8882, 0.7097, 0.8264], ["O", 0.4621, 0.1645, 0.5389], ["O", 0.9989, 0.485, 0.2674], ["Si", 0.3928, 0.1038, 0.4865], ["O", 0.2291, 0.059, 0.4872], ["Si", 0.1748, 0.1745, 0.6568], ["Si", 0.8937, 0.9376, 0.6193], ["Ti", 0.2541, 0.1718, 0.7695], ["O", 0.053, 0.3678, 0.3607], ["Ti", 0.9697, 0.463, 0.6433], ["O", 0.171, 0.8609, 0.2883], ["H", 0.9763, 0.7291, 0.2087], ["H", 0.2272, 0.3558, 0.2521], ["H", 0.3804, 0.0017, 0.2104], ["H", 0.5844, 0.504, 0.1694], ["H", 0.3417, 0.4158, 0.8845], ["H", 0.0886, 0.1212, 0.8963], ["H", 0.2812, 0.9092, 0.9079], ["H", 0.5797, 0.4278, 0.8904]]}, "definitions": "The barrier for holes is the channel's valence edge less the insulator's, and that for electrons is the insulator's conduction edge less the channel's. By our own rule, the glass's valence edge passes over one filled level for every 20 anions, which in oxides usually puts it 0.2 to 0.7 eV under the highest, and with nitrogen can put it further. Its conduction edge passes over up to as many empty levels that are spread over fewer than ten atoms.", "run_times": ["r²SCAN and HSE06 on the channel in our DFT code, 2 runs (3 to 12 atoms): 8 to 30 s each on 16 vCPUs (AMD EPYC, Intel Xeon).", "melt, quench and vibrations of the glass with PET-MAD, 6 runs (111 atoms): 951 to 2,157 s each on 4 vCPUs (AMD EPYC, Intel Xeon).", "r²SCAN relaxation of the glass in our DFT code, 6 runs (111 atoms): 108 to 285 s each on 16 vCPUs (AMD EPYC).", "levels of the glass in our DFT code, once with HSE06 and twice with dielectric-dependent PBE0, 6 runs (111 atoms): 272 to 908 s each on 16 vCPUs (AMD EPYC, Intel Xeon).", "melt and quench of the film with PET-MAD, 16 runs (132 atoms): 1,597 to 3,472 s each on 4 vCPUs (AMD EPYC).", "relaxation of the sheet on the film with PET-MAD and D3, 16 runs (168 atoms): 308 to 651 s each on 4 vCPUs (AMD EPYC).", "r²SCAN+rVV10 relaxation of the stack in our DFT code, 16 runs (168 atoms): 65 to 126 s each on 16 vCPUs (AMD EPYC)."]}